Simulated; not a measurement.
{"formula": "LaCrFeC2", "space_group": "I-4m2", "property": "electric field gradients and quadrupole couplings", "method": {"name": "r²SCAN", "program": "dft", "known_error": "In our tests on 74 crystals, none a known magnet or with a U, 83 quadrupole couplings lay typically 10% from the measured ones, but small ones can be far off, and in four salts with nearly degenerate d orbitals Fe's Mössbauer splittings were mostly 1.6 to 3 times too large."}, "notes": ["The gradients are for atoms at rest. Vzz is the tensor's principal value of largest size. A coupling is the size of eQVzz/h, for the isotope's tabulated quadrupole moment Q (Stone, IAEA, INDC(NDS)-0833, 2021).", "The gradients are those of the magnetic state, whose order, uneven filling of the orbitals or slight distortion can give a site a gradient or an asymmetry that the structure's symmetry forbids. Where it makes a site's atoms differ, the largest is given. An NQR line leaves out the hyperfine field of that order, which would split it.", "The remaining notes are on the crystal's structure and ground state.", "r²SCAN puts the magnetic metals Cr, Fe and Co too low in energy beside many of their compounds, so one that has been made can seem unstable, most of all where that element is among its competing phases.", "r²SCAN can give a metal moments that are too large, or that the real one lacks, and can choose the wrong order."], "caution": "Some of these results are doubtful; see the notes after them.", "values": {"sites": {"La": {"Vzz_1e21_V_per_m2": -17.7, "asymmetry": 0.0, "Vzz_axis": "along c", "isotope": "139La", "quadrupole_coupling_size_MHz": 88.2, "highest_NQR_line_MHz": 18.9}, "Cr": {"Vzz_1e21_V_per_m2": 4.91, "asymmetry": 0.0, "isotope": "53Cr", "quadrupole_coupling_size_MHz": 17.8, "highest_NQR_line_MHz": 8.9}, "Fe": {"Vzz_1e21_V_per_m2": 2.84, "asymmetry": 0.0}, "C": {"Vzz_1e21_V_per_m2": -0.99, "asymmetry": 0.9}}}, "structure": {"cell": {"a": 3.451, "c": 10.913}, "sites": [["La", "2a", 0, 0, 0], ["Cr", "2c", 0, 0.5, 0.25], ["Fe", "2d", 0, 0.5, 0.75], ["C", "4e", 0, 0, 0.3413]], "relaxed_in": "r²SCAN", "starting_structure": "a calculated one from the Alexandria database"}, "ground_state": {"method": "r²SCAN", "program": "dft", "energy_above_hull_meV_per_atom": 90, "magnetic_order": "ferromagnetic"}, "notes_on_the_results": {"notes": ["At Cr, Fe and C, a coarser mesh of k-points may change the gradient by up to a quarter, or by 0.04 × 10²¹ V/m² where it is small.", "Where the asymmetry is near 1, Vzz's sign and axis say little."]}, "run_times": {"this_property": ["r²SCAN single point with electric field gradients (5 atoms, 6,561 k-points, spin-polarised): 60 s on 16 vCPUs (Intel Xeon).", "r²SCAN single point with electric field gradients (5 atoms, 3,087 k-points, spin-polarised): 3.0 min on 4 vCPUs (Intel Xeon).", "Together these used 28 vCPU-minutes."]}}